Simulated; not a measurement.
{"formula": "La2Pt3SnGe4", "space_group": "P-4m2", "property": "electric field gradients and quadrupole couplings", "method": {"name": "r²SCAN", "program": "dft", "known_error": "These runs use's own PAW data, which differ from the ground state's."}, "notes": ["The gradients are for atoms at rest. Vzz is the tensor's principal value of largest size. A coupling is the size of eQVzz/h, for the isotope's tabulated quadrupole moment Q (Stone, IAEA, INDC(NDS)-0833, 2021). A site's number counts its element's sites in the structure's order.", "Spin–orbit coupling is left out, which can move the gradients at and beside Pt and Sn. In our tests it moved some heavy elements' by next to nothing, and Bi's in Bi₂Se₃ by over half."], "caution": "Some of these results are doubtful; see the notes after them.", "structure": {"cell": {"a": 4.431, "c": 10.414}, "sites": [["La", "2g", 0, 0.5, 0.2629], ["Pt", "1a", 0, 0, 0], ["Pt", "2g", 0, 0.5, 0.6156], ["Sn", "1b", 0.5, 0.5, 0], ["Ge", "1c", 0.5, 0.5, 0.5], ["Ge", "1d", 0, 0, 0.5], ["Ge", "2g", 0, 0.5, 0.8507]], "relaxed_in": "r²SCAN", "starting_structure": "a calculated one from the Alexandria database"}, "values": {"sites": {"La": {"Vzz_1e21_V_per_m2": 3.67, "asymmetry": 0.95, "isotope": "139La", "quadrupole_coupling_size_MHz": 18.3, "highest_NQR_line_MHz": 3.53}, "Pt1": {"Vzz_1e21_V_per_m2": -15.3, "asymmetry": 0.0, "Vzz_axis": "along c"}, "Pt2": {"Vzz_1e21_V_per_m2": -3.52, "asymmetry": 0.85, "Vzz_axis": "along c (towards a neighbouring Ge)"}, "Sn": {"Vzz_1e21_V_per_m2": -19.3, "asymmetry": 0.0}, "Ge1": {"Vzz_1e21_V_per_m2": -6.54, "asymmetry": 0.0, "isotope": "73Ge", "quadrupole_coupling_size_MHz": 31.0, "highest_NQR_line_MHz": 5.17}, "Ge2": {"Vzz_1e21_V_per_m2": -8.2, "asymmetry": 0.0, "isotope": "73Ge", "quadrupole_coupling_size_MHz": 38.9, "highest_NQR_line_MHz": 6.48}, "Ge3": {"Vzz_1e21_V_per_m2": 7.06, "asymmetry": 0.14, "isotope": "73Ge", "quadrupole_coupling_size_MHz": 33.5, "highest_NQR_line_MHz": 5.57}}}, "ground_state": {"method": "r²SCAN", "program": "dft", "energy_above_hull_meV_per_atom": 52, "magnetic_order": "none"}, "notes_on_the_results": {"notes": ["By Löwdin's projections in the DFT code, Pt1's d orbitals hold 9.06 electrons, and dxy + dx²−y² − (dxz + dyz)/2 − dz² is +0.03, with z along the axis of Vzz; Pt2's d orbitals hold 8.92 electrons, and dxy + dx²−y² − (dxz + dyz)/2 − dz² is −0.05, with z along the axis of Vzz. These counts move charge from anions to cations, so they compare only between sites with like neighbours, and to about 0.03 electron. A positive imbalance makes Vzz more positive, but uneven p orbitals, which aren't counted, often outweigh it.", "The gradient at Pt1 and Pt2 is what is left of large parts that cancel.", "At La, Sn, Ge1, Ge2 and Ge3, a coarser mesh of k-points may change the gradient by up to a quarter, or by 0.04 × 10²¹ V/m² where it is small.", "We haven't compared a gradient at Pt1 and Pt2 with measurement, so the known error doesn't cover it.", "Where the asymmetry is near 1, Vzz's sign and axis say little."]}, "run_times": {"this_property": ["r²SCAN single point with electric field gradients (10 atoms, 1,960 k-points): 1.8 min on 4 vCPUs (Intel Xeon).", "r²SCAN single point with electric field gradients on a coarser k-mesh as a check (10 atoms, 968 k-points): 72 s on 4 vCPUs (Intel Xeon).", "r²SCAN single point (10 atoms, 432 k-points): 48 s on 4 vCPUs (AMD EPYC).", "Together these used 15 vCPU-minutes."]}}